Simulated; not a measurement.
{"material": "amorphous Si₀.₉Ta₀.₁O₁.₇₆N₀.₂ on 4H-SiC", "family": "amorphous insulators on GaN and silicon carbide", "design": {"channel": "4H-SiC", "host": "Si", "guest": "Ta", "share": 0.1, "nitrogen": 0.1}, "what": "one cell of amorphous Si₀.₉Ta₀.₁O₁.₇₆N₀.₂", "formula": "Ta4N8O68Si35", "method": "Quenched from the melt with the learned potential PET-MAD, which also gave the vibrations, and relaxed with its cell in r²SCAN (our DFT code). The gap with vibrations is from one snapshot, so its difference from the gap at rest is noisy. A gap is at Γ. It passes over one filled level for every 20 anions, and up to as many empty ones that are spread over fewer than ten atoms. The optical permittivity is from r²SCAN in VASP.", "check_against_measurements": {"summary": "Barriers for holes were compared with 18 photoemission values from three groups, mostly of simple oxides on GaN. A change of insulator within one group's values was 0.63 eV off, against 1.03 eV for predicting no change, but among the metal oxides alone it was hardly better than predicting no change. Barriers for electrons failed the same check (1.6 eV off, no better than no change), and oxynitrides, the interface's own dipole and the other properties are unchecked.", "properties": {"barrier for holes": {"bar": "missed, with an error in a change of 0.63 eV, where 0.5 was allowed and predicting no change gives 1.03", "least_change_taken_as_resolved": "0.65 eV"}}, "failed": {"barrier for electrons": "an error in a change of 1.63 eV, against a bar of 0.50 and 1.60 for predicting no change"}}, "known_limit": "Against 12 measured cases on GaN and SiC, ten of this method's conduction edges were within about 0.8 eV, as often high as low. MgO's was about 3 eV too low, and that of an oxide of Al and Ti 1.5 eV too high. So a change in the barrier for electrons between insulators was no better than predicting none.", "caveats": ["By our own rule, a cell is partly crystallised if its cations' strongest Bragg peak is over half a perfect crystal's. Glassy ones have 0.15 to 0.4 of it, and some lie between.", "The hybrid's gaps of these glasses can miss those of real films by about 2 eV either way. Silica's is 9.9 eV against a measured 8.9 (Afanas'ev and Stesmans, 2000), and MgO's barriers on GaN are 2.3 eV for holes and 0.1 for electrons, against a measured 1.2 and 2.8 (Supardan and colleagues, 2019)."], "quench_ps": 13.8, "partly_crystallised": false, "density_g_cm3": 2.857, "optical_permittivity_zz": 2.422, "gap_ev": {"r2scan": 4.825, "hse06": 5.929, "dielectric_dependent_pbe0": 8.255, "dielectric_dependent_pbe0_with_vibrations": 8.423}, "cations": {"Si": {"anions_around": 4.0, "median_bond_angstrom": 1.627}, "Ta": {"anions_around": 5.25, "median_bond_angstrom": 1.943}}, "largest_force_left_ev_angstrom": 0.052, "structure_from_learned_potential": {"lattice_angstrom": [[11.891, 0.0, 0.0], [0.0, 11.891, 0.0], [0.0, 0.0, 11.891]], "sites_fractional": [["N", 0.3126, 0.7507, 0.0763], ["O", 0.6127, 0.464, 0.8655], ["O", 0.8334, 0.5921, 0.2819], ["O", 0.0058, 0.3529, 0.1114], ["Si", 0.2986, 0.8868, 0.0336], ["Si", 0.3812, 0.8726, 0.6343], ["Si", 0.737, 0.4968, 0.2987], ["Si", 0.4162, 0.8445, 0.3896], ["O", 0.1582, 0.042, 0.2455], ["O", 0.1152, 0.4842, 0.5161], ["O", 0.0791, 0.135, 0.0115], ["Si", 0.492, 0.0693, 0.3413], ["O", 0.2091, 0.632, 0.6615], ["O", 0.8442, 0.2245, 0.0912], ["Si", 0.7775, 0.2154, 0.8476], ["Si", 0.6361, 0.0814, 0.1316], ["Si", 0.3128, 0.6698, 0.9559], ["O", 0.047, 0.6313, 0.3777], ["O", 0.7607, 0.4228, 0.4096], ["Si", 0.2511, 0.4935, 0.1106], ["O", 0.7451, 0.4107, 0.1908], ["Si", 0.7942, 0.2926, 0.4362], ["O", 0.9573, 0.9615, 0.0502], ["Si", 0.4275, 0.4248, 0.1645], ["O", 0.889, 0.8931, 0.2533], ["O", 0.7021, 0.6499, 0.9221], ["Si", 0.0677, 0.1311, 0.2936], ["O", 0.7891, 0.2323, 0.3128], ["O", 0.3378, 0.9687, 0.1329], ["O", 0.9126, 0.5775, 0.9554], ["O", 0.5522, 0.0505, 0.0298], ["O", 0.8803, 0.7779, 0.8687], ["O", 0.2235, 0.7012, 0.2723], ["Si", 0.017, 0.1832, 0.5357], ["O", 0.0556, 0.9967, 0.8416], ["O", 0.3977, 0.8027, 0.5176], ["N", 0.1372, 0.5026, 0.1985], ["O", 0.4751, 0.0973, 0.8176], ["O", 0.8328, 0.336, 0.9132], ["Si", 0.476, 0.8208, 0.8606], ["Si", 0.589, 0.3157, 0.5747], ["Si", 0.4306, 0.1287, 0.691], ["O", 0.5169, 0.3795, 0.478], ["Ta", 0.9375, 0.4617, 0.8504], ["N", 0.4565, 0.7446, 0.2898], ["O", 0.6094, 0.4294, 0.6478], ["O", 0.0592, 0.7821, 0.7379], ["N", 0.4562, 0.6775, 0.9116], ["Si", 0.3448, 0.6916, 0.2076], ["O", 0.4975, 0.9526, 0.4106], ["Si", 0.1057, 0.6364, 0.2547], ["Si", 0.7585, 0.2749, 0.185], ["O", 0.0496, 0.1087, 0.4264], ["O", 0.5256, 0.4478, 0.0719], ["O", 0.5822, 0.6626, 0.1148], ["O", 0.2986, 0.8961, 0.3399], ["O", 0.2522, 0.8527, 0.6738], ["O", 0.2411, 0.4092, 0.6666], ["Si", 0.0663, 0.0015, 0.9775], ["Si", 0.8889, 0.9974, 0.1639], ["O", 0.3127, 0.1988, 0.6807], ["Ta", 0.5707, 0.5765, 0.9779], ["O", 0.0102, 0.7034, 0.1847], ["Si", 0.9259, 0.8028, 0.7434], ["O", 0.2503, 0.5507, 0.9848], ["O", 0.3126, 0.3709, 0.1024], ["O", 0.9042, 0.5396, 0.5217], ["O", 0.5792, 0.039, 0.2447], ["Si", 0.5738, 0.0426, 0.8958], ["O", 0.9868, 0.4231, 0.3404], ["N", 0.8111, 0.4941, 0.7406], ["O", 0.5126, 0.1842, 0.4078], ["Si", 0.285, 0.0006, 0.2536], ["Si", 0.9559, 0.0482, 0.7619], ["O", 0.0463, 0.3546, 0.8939], ["O", 0.5212, 0.214, 0.6367], ["Si", 0.1499, 0.51, 0.6455], ["O", 0.5856, 0.9052, 0.8731], ["N", 0.023, 0.5225, 0.7211], ["O", 0.6874, 0.118, 0.8816], ["O", 0.9543, 0.0985, 0.2269], ["Si", 0.8284, 0.6869, 0.9507], ["Si", 0.0093, 0.5167, 0.4383], ["Ta", 0.8534, 0.7412, 0.2211], ["Si", 0.8977, 0.5702, 0.6535], ["Si", 0.189, 0.7476, 0.7323], ["Si", 0.2535, 0.2899, 0.5964], ["O", 0.7119, 0.2884, 0.7552], ["O", 0.7005, 0.2541, 0.5254], ["O", 0.4587, 0.8097, 0.7269], ["O", 0.3656, 0.0992, 0.2975], ["Si", 0.4379, 0.3006, 0.4034], ["O", 0.8737, 0.7056, 0.6612], ["N", 0.3639, 0.5537, 0.1818], ["Si", 0.061, 0.3826, 0.2311], ["O", 0.913, 0.2654, 0.4993], ["N", 0.9023, 0.1504, 0.8472], ["O", 0.4422, 0.3494, 0.2763], ["O", 0.6168, 0.563, 0.3046], ["O", 0.1712, 0.9225, 0.0057], ["Si", 0.5875, 0.6875, 0.2498], ["O", 0.816, 0.7448, 0.0726], ["O", 0.8904, 0.9323, 0.7199], ["O", 0.3779, 0.8957, 0.9224], ["O", 0.7596, 0.0225, 0.1275], ["Ta", 0.9693, 0.2486, 0.9918], ["O", 0.2363, 0.7254, 0.8583], ["O", 0.1252, 0.2552, 0.5713], ["Si", 0.6859, 0.4248, 0.7581], ["O", 0.6964, 0.7664, 0.2723], ["O", 0.9884, 0.1042, 0.6419], ["O", 0.6425, 0.2176, 0.1427], ["O", 0.4103, 0.0068, 0.6289], ["O", 0.11, 0.2601, 0.2722], ["O", 0.3192, 0.2934, 0.4737]]}, "structure_after_r2scan": {"lattice_angstrom": [[12.022, 0.224, 0.273], [0.224, 11.716, -0.067], [0.273, -0.067, 12.005]], "sites_fractional": [["N", 0.3118, 0.7479, 0.0747], ["O", 0.6151, 0.4603, 0.8634], ["O", 0.8278, 0.597, 0.2915], ["O", 0.0014, 0.3593, 0.1093], ["Si", 0.2996, 0.8867, 0.0368], ["Si", 0.3825, 0.868, 0.6402], ["Si", 0.733, 0.5031, 0.3101], ["Si", 0.4088, 0.8434, 0.3935], ["O", 0.1577, 0.0397, 0.2465], ["O", 0.1158, 0.4878, 0.5094], ["O", 0.0739, 0.1379, 0.0084], ["Si", 0.4895, 0.0636, 0.3357], ["O", 0.2057, 0.6297, 0.6591], ["O", 0.8404, 0.2316, 0.0934], ["Si", 0.7804, 0.2157, 0.8439], ["Si", 0.6374, 0.0835, 0.131], ["Si", 0.3196, 0.665, 0.9553], ["O", 0.0438, 0.6365, 0.3753], ["O", 0.7569, 0.4289, 0.4194], ["Si", 0.2585, 0.4886, 0.1121], ["O", 0.7412, 0.4155, 0.2024], ["Si", 0.7969, 0.2968, 0.4414], ["O", 0.9609, 0.9578, 0.0443], ["Si", 0.4333, 0.4211, 0.1669], ["O", 0.8801, 0.8961, 0.2504], ["O", 0.7035, 0.6445, 0.9286], ["Si", 0.0608, 0.1301, 0.2884], ["O", 0.8, 0.2372, 0.3175], ["O", 0.3385, 0.9614, 0.1392], ["O", 0.9148, 0.5805, 0.9483], ["O", 0.5604, 0.0659, 0.0257], ["O", 0.8658, 0.7843, 0.8687], ["O", 0.2151, 0.7059, 0.2661], ["Si", 0.0161, 0.1862, 0.5342], ["O", 0.0659, 0.9979, 0.8378], ["O", 0.3974, 0.8003, 0.521], ["N", 0.1388, 0.5014, 0.1949], ["O", 0.4752, 0.1, 0.8183], ["O", 0.8282, 0.3388, 0.9115], ["Si", 0.4796, 0.82, 0.8608], ["Si", 0.5879, 0.3121, 0.576], ["Si", 0.4312, 0.1268, 0.6931], ["O", 0.516, 0.3755, 0.4825], ["Ta", 0.9327, 0.4611, 0.8431], ["N", 0.4466, 0.7443, 0.2886], ["O", 0.6088, 0.4263, 0.649], ["O", 0.0609, 0.7754, 0.7585], ["N", 0.4628, 0.6763, 0.9124], ["Si", 0.3404, 0.6922, 0.2062], ["O", 0.4921, 0.9481, 0.4071], ["Si", 0.1014, 0.6393, 0.2505], ["Si", 0.7576, 0.2777, 0.1955], ["O", 0.0364, 0.1113, 0.4205], ["O", 0.5325, 0.4403, 0.0732], ["O", 0.5787, 0.6578, 0.1179], ["O", 0.2918, 0.9002, 0.3518], ["O", 0.2542, 0.8494, 0.6834], ["O", 0.2335, 0.405, 0.6606], ["Si", 0.0693, 0.0026, 0.973], ["Si", 0.8889, 0.9969, 0.158], ["O", 0.3123, 0.1964, 0.6778], ["Ta", 0.5731, 0.5717, 0.9801], ["O", 0.0031, 0.7015, 0.1833], ["Si", 0.9296, 0.8036, 0.7495], ["O", 0.2666, 0.5422, 0.986], ["O", 0.3238, 0.3637, 0.109], ["O", 0.9036, 0.5438, 0.52], ["O", 0.5733, 0.0265, 0.2339], ["Si", 0.5761, 0.0472, 0.8919], ["O", 0.9869, 0.4272, 0.3389], ["N", 0.8085, 0.4992, 0.7363], ["O", 0.5163, 0.1783, 0.4006], ["Si", 0.2839, 0.0001, 0.2595], ["Si", 0.9655, 0.0501, 0.7624], ["O", 0.0413, 0.3555, 0.8892], ["O", 0.5222, 0.2097, 0.6374], ["Si", 0.1458, 0.5101, 0.6385], ["O", 0.5851, 0.906, 0.8713], ["N", 0.0182, 0.5196, 0.7134], ["O", 0.6885, 0.1186, 0.8673], ["O", 0.9546, 0.0959, 0.2195], ["Si", 0.8247, 0.6891, 0.9519], ["Si", 0.0105, 0.5206, 0.4356], ["Ta", 0.8449, 0.7429, 0.2221], ["Si", 0.8967, 0.5733, 0.651], ["Si", 0.1913, 0.7428, 0.739], ["Si", 0.2524, 0.2839, 0.5917], ["O", 0.7272, 0.2884, 0.7461], ["O", 0.7003, 0.2487, 0.5225], ["O", 0.462, 0.8058, 0.7288], ["O", 0.3637, 0.0985, 0.2988], ["Si", 0.4434, 0.2994, 0.4042], ["O", 0.8825, 0.7121, 0.6621], ["N", 0.3635, 0.5512, 0.1831], ["Si", 0.0586, 0.3846, 0.2255], ["O", 0.9123, 0.2755, 0.5074], ["N", 0.9052, 0.1496, 0.8518], ["O", 0.4504, 0.3528, 0.2808], ["O", 0.612, 0.5704, 0.3152], ["O", 0.1762, 0.9288, 0.0065], ["Si", 0.5808, 0.6898, 0.25], ["O", 0.8136, 0.744, 0.0749], ["O", 0.9027, 0.9356, 0.7216], ["O", 0.3794, 0.8967, 0.9247], ["O", 0.7626, 0.0257, 0.1206], ["Ta", 0.9641, 0.254, 0.9918], ["O", 0.2444, 0.7151, 0.8579], ["O", 0.1291, 0.2484, 0.5605], ["Si", 0.6891, 0.4251, 0.7519], ["O", 0.6857, 0.771, 0.267], ["O", 0.9924, 0.1092, 0.6426], ["O", 0.6435, 0.2183, 0.1641], ["O", 0.4131, 0.0021, 0.6346], ["O", 0.1039, 0.2577, 0.2626], ["O", 0.3232, 0.2904, 0.4718]]}, "run_times": ["r²SCAN and HSE06 on the channel's crystal in our DFT code (8 atoms): 8 s on 16 vCPUs (Intel Xeon).", "melt, quench and vibrations of the glass with PET-MAD, 6 runs (115 atoms): 2,370 to 4,252 s each on 4 vCPUs (AMD EPYC).", "r²SCAN relaxation of the glass in our DFT code, 6 runs (115 atoms): 132 to 365 s each on 16 vCPUs (AMD EPYC, Intel Xeon).", "levels of the glass in our DFT code, once with HSE06 and twice with dielectric-dependent PBE0, 6 runs (115 atoms): 312 to 806 s each on 16 vCPUs (AMD EPYC, Intel Xeon).", "melt and quench of the insulator on the channel with PET-MAD, 10 runs (289 atoms): 1,207 to 1,641 s each on 16 vCPUs (AMD EPYC, Intel Xeon).", "r²SCAN relaxation of the stack in our DFT code, 10 runs (385 atoms): 187 to 499 s each on 16 vCPUs (AMD EPYC, Intel Xeon)."]}